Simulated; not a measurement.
{"step": "cyclo[CH(CH2CH3)CH2CH2CH2CH2]* → cyclo[C(CH2CH3)CH2CH2CH2CH2]* + H*", "face": "CoSi₂(111)", "about": "Part of a network of reactions for the thermal atomic layer deposition of CoSi2 on itself. The slab was cut from the crystal at rev-vdW-DF2's lattice (a = 5.349 Å), and is 10.7 Å thick, with its lowest 50% of atoms held and Si outermost. In rev-vdW-DF2 it had the lowest surface energy of 18 endings of 9 low-index faces that aren't polar, each in its smallest cell, at chemical potentials midway between those of the film's equilibria with its two neighbouring solids. In rev-vdW-DF2's tests of this slab with Cl, CO and an adatom, a finer k-mesh than the energies' moved an energy of adsorption by up to 0.02 eV (1.6%), a wider cell (where the site was the same) by 0.01 eV (1.2%), and more held layers by 0.09 eV (7.5%), where the percentages are of those energies' mean size.", "method": "Plane-wave PAW DFT in our DFT code. rev-vdW-DF2 made the structures and vibrations, from starts that learned potentials proposed, and r²SCAN+rVV10, optB88-vdW and RPBE are single points on those structures. optB88-vdW is close kin to rev-vdW-DF2, so their agreement shows little, and RPBE has no dispersion, so it binds large fragments too weakly. A star marks what is adsorbed. Each fragment is alone in its cell on a clean face, where a film that grows is crowded and rough. Energies are electronic, with no zero-point energy unless they say so. The slab is Co36Si72, with its lowest 54 atoms held, in a cell of 1.12 nm² by 30 Å, with a dipole correction. Its k-mesh is 2×2 shifted for structures and 3×3 shifted for energies, which are extrapolated from a Gaussian smearing of 0.2 eV. Each energy had a search for lower electronic states. rev-vdW-DF2's also tested for a magnet, and the other methods have spin only where it found one. Wavenumbers are with the slab held still, so by the reduced mass the stretch of a bond to one of its atoms is too low, by up to about half where that atom is much the lighter. Reactants and products are each at their lowest found, and apart, from runs that aren't among those timed here. Free molecules and solids were relaxed in rev-vdW-DF2 too, in cells and meshes of their own, and each method has one cutoff for them and the slab. Atoms count as bonded within 1.22 times the sum of their covalent radii plus 0.1 Å, and hollows of different stacking aren't told apart.", "search": "The learned potential PET-MAD began 18 scans and 40 guesses with the bonds half made, and refined the lowest, which it also tried at 24 other places. Another learned potential climbed from 32 copies of the lowest tops. DFT tried 4 of the lowest paths, and a lower one may exist. Moves between sites and conformers are taken to be faster than the step. One calculator jumped between all these structures, which is the likely cause of any warning on its trajectory's energy.", "known_errors": ["Against 15 barriers of small molecules on Ru, Rh, Ir and NiAl, derived from measurements (three are those of functionals that match molecular beams, one of them RPBE), the mean absolute error was 0.41 eV (46% of the mean size) in rev-vdW-DF2, 0.50 (55%) in r²SCAN+rVV10, 0.35 (39%) in optB88-vdW and 0.16 (18%) in RPBE. On average rev-vdW-DF2 put the 7 from the gas 0.56 eV (77%) too low, the 5 splittings on the surface 0.29 eV (31%) too low and the 3 recombinations 0.28 eV (22%) too high. In rev-vdW-DF2, 29 differences between them of over 0.2 eV (0.87 on average) were 58% off, and 86% had the right sign. So rev-vdW-DF2 missed our pass mark (0.2 eV and 25%, with differences under 50% off and 85% right in sign). RPBE met it. Trends between faces are barely tested. No measured case had a halogen, a precursor or a large ligand, or was on Mo or a silicide.", "A random 162 steps were searched again on PET-MAD alone, about three times as hard and from another seed. In rev-vdW-DF2 its top was over 0.1 eV lower (about 14% of a typical barrier) in 24, and that much higher in 11. Only 10 of the lower ones were converged saddles that lead to the products, and those were at most 0.5 eV lower.", "As a test of the program alone, VASP made r²SCAN+rVV10 single points on the same structures for 1099 steps of smaller fragments without spin. Its barriers differed from our DFT code's by a mean 0.004 eV (0.6% of their mean size), and by at most 0.03."], "outcome": "The top is a saddle that was converged on DFT's forces, with a negative curvature along its mode. DFT relaxations from its two sides gave the structures before and after it. Those could stop at 0.05 eV/Å, so either may be a shelf and no true minimum.", "top_above_the_reactants_eV": {"rev-vdW-DF2": 1.22, "r²SCAN+rVV10": 1.11, "optB88-vdW": 1.34, "RPBE": 1.55, "range": "0.44 eV, 34% of their mean size (0.23 eV without RPBE)"}, "top_above_the_free_molecule_eV": {"rev-vdW-DF2": 0.68, "r²SCAN+rVV10": 0.56, "optB88-vdW": 0.67, "RPBE": 1.84, "range": "1.28 eV, 137% of their mean size (0.12 eV without RPBE)", "signs": "agree"}, "reaction_energy_eV": {"rev-vdW-DF2": 0.04, "r²SCAN+rVV10": -0.16, "optB88-vdW": 0.14, "RPBE": 0.49, "range": "0.65 eV, 313% of their mean size (0.30 eV without RPBE)", "signs": "differ"}, "rates": {"about": "By transition-state theory, at kT/h over the highest in free energy of the top and the two sides, with no tunnelling, diffusion or count of equivalent paths. Where two fragments meet, a constant is per site, and is to be multiplied by both coverages. The adsorbate's atoms vibrate harmonically on a rigid slab, with imaginary modes and those under 50 cm⁻¹ raised to that, which understates the entropy of what is loosely bound.", "°C": [200, 300, 400], "forward": {"rev-vdW-DF2_zero_point_change_to_the_top_eV": -0.16, "rev-vdW-DF2_prefactor_over_the_top_at_300_°C_per_s": "1.3e+12", "log10_rate_constant_per_s": {"rev-vdW-DF2": [0.8, 2.8, 4.3], "r²SCAN+rVV10": [2.0, 3.8, 5.1], "optB88-vdW": [-0.5, 1.8, 3.3], "RPBE": [-2.8, -0.1, 1.8], "range": [4.8, 3.9, 3.3], "range_without_RPBE": [2.5, 2.0, 1.8]}}, "backward": {"rev-vdW-DF2_zero_point_change_to_the_top_eV": -0.05, "rev-vdW-DF2_prefactor_over_the_top_at_300_°C_per_s": "5.2e+13", "log10_rate_constant_per_s": {"rev-vdW-DF2": [1.7, 3.8, 5.4], "r²SCAN+rVV10": [0.7, 3.0, 4.7], "optB88-vdW": [1.4, 3.6, 5.2], "RPBE": [2.8, 4.8, 6.2], "range": [2.1, 1.8, 1.5], "range_without_RPBE": [1.0, 0.8, 0.7]}}, "from_the_gas": {"about": "Of an ideal gas that is trapped at every collision, and then either leaves or takes this step, on 15 sites a nm².", "collisions_per_site_and_s_at_10_Pa": [8100.0, 7400.0, 6800.0], "log10_chance_per_collision": {"rev-vdW-DF2": [-10.7, -9.5, -8.7], "r²SCAN+rVV10": [-9.4, -8.5, -7.8], "optB88-vdW": [-10.6, -9.5, -8.6], "RPBE": [-23.0, -19.7, -17.3], "range": [13.6, 11.2, 9.5], "range_without_RPBE": [1.3, 1.0, 0.9]}}}, "in_rev-vdW-DF2": {"apart": {"cyclo[CH(CH2CH3)CH2CH2CH2CH2]*": "no bond to the slab", "cyclo[C(CH2CH3)CH2CH2CH2CH2]*": "C to 1 Si", "H*": "H to 1 Co and 1 Si"}, "along_the_path": {"before": {"eV_against_the_top_on_the_structures_mesh": -1.09, "parting_C8–H9_Å": 1.12, "bonded": "no bond to the slab"}, "top": {"eV_against_the_top_on_the_structures_mesh": 0.0, "parting_C8–H9_Å": 1.64, "bonded": "H to 1 Si"}, "after": {"eV_against_the_top_on_the_structures_mesh": -1.06, "parting_C8–H9_Å": 2.41, "bonded": "C to 1 Si; H to 1 Co and 1 Si"}}, "at_the_top": {"bonds_to_the_slab_Å": {"H9–Si(s)": [1.65]}, "own_bonds_Å": {"C1–C5": 1.54, "C5–C8": 1.52, "C8–C10": 1.52, "C10–C13": 1.54, "C13–C16": 1.54, "C8–C19": 1.53, "C16–C19": 1.53}, "bader_charge_e": -0.27, "bader_charges_e": {"C1": 0.03, "C5": 0.04, "C8": -0.11, "C10": 0.02, "C13": 0.04, "C16": 0.04, "C19": 0.02}, "work_function_eV": {"clean": 5.15, "with_it": 4.31}, "largest_move_of_a_slab_atom_Å": 0.05, "wavenumbers_cm-1": "1108i 38 45 47 84 107 121 143 166 213 286 315 343 468 537 566 698 776 811 834 842 876 891 921 923 992 1002 1011 1014 1077 1116 1148 1172 1197 1210 1255 1269 1285 1288 1300 1304 1351 1405 1411 1425 1433 1445 1446 1452 1566 2855 2889 2920 2925 2931 2936 2946 2972 2979 2989 2997 3012 3018", "structure_Å": "C1 0.00 0.00 4.31; H2 0.82 -0.71 4.48; H3 -0.86 -0.33 4.92; H4 0.32 0.98 4.68; C5 -0.33 0.03 2.81; H6 0.59 0.30 2.26; H7 -0.61 -0.98 2.47; C8 -1.45 1.01 2.48; H9 -2.10 1.32 1.00; C10 -1.23 2.47 2.85; H11 -1.31 3.13 1.96; H12 -0.22 2.65 3.26; C13 -2.37 2.81 3.83; H14 -2.62 3.88 3.82; H15 -2.09 2.54 4.86; C16 -3.53 1.92 3.35; H17 -4.00 2.37 2.45; H18 -4.32 1.79 4.10; C19 -2.84 0.61 2.97; H20 -2.72 -0.04 3.86; H21 -3.40 0.00 2.24; Si(s) -0.96 0.70 -0.01"}}, "notes": ["In RPBE the reactant lies above the free molecule at this structure, so that method's rates here mean little.", "No barrier was sought between the gas and its adsorbed state."], "run_times": ["a search for a fragment's poses with the learned potential PET-MAD (129 atoms): 1,171 s on 16 vCPUs (Intel Xeon).", "a search for a step's saddles with the learned potential PET-MAD (129 atoms): 2,164 s on 16 vCPUs (AMD EPYC).", "rev-vdW-DF2 search for a saddle and its ends in our DFT code, with the learned potential PET-MAD choosing the steps, 2 runs (129 atoms): 589 to 1,512 s each on 16 vCPUs (AMD EPYC, Intel Xeon).", "rev-vdW-DF2 relaxation of a slab in our DFT code (108 atoms): 32 s on 16 vCPUs (AMD EPYC).", "rev-vdW-DF2 single point on a slab in our DFT code, with a search for lower electronic states, 3 runs (108 to 129 atoms): 27 to 418 s each on 16 vCPUs (AMD EPYC).", "r²SCAN+rVV10 single point on a slab in our DFT code, with a search for lower electronic states, 2 runs (108 to 129 atoms): 159 to 216 s each on 16 vCPUs (AMD EPYC).", "optB88-vdW single point on a slab in our DFT code, with a search for lower electronic states, 2 runs (108 to 129 atoms): 43 to 54 s each on 16 vCPUs (AMD EPYC).", "RPBE single point on a slab in our DFT code, with a search for lower electronic states, 2 runs (108 to 129 atoms): 38 to 161 s each on 16 vCPUs (AMD EPYC, Intel Xeon).", "searches for saddles and their ends with a learned potential, and not DFT (129 atoms): 21 s on one shared H100.", "rev-vdW-DF2 force constants of an adsorbate by finite differences in our DFT code, 4 runs (129 atoms): 519 to 937 s each on 16 vCPUs (AMD EPYC, Intel Xeon)."]}